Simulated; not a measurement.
{"formula": "BaCa2LaIn4", "space_group": "R-3m", "property": "electric field gradients and quadrupole couplings", "method": {"name": "r²SCAN", "program": "dft", "known_error": "In our tests on 74 crystals, 83 quadrupole couplings of various elements lay typically 10% from the measured ones, and within 25% four times in five, though small ones can be far off."}, "notes": ["The gradients are for atoms at rest. Vzz is the tensor's principal value of largest size. A coupling is the size of eQVzz/h, for the isotope's tabulated quadrupole moment Q (Stone, IAEA, INDC(NDS)-0833, 2021). A site's number counts its element's sites in the structure's order.", "Spin–orbit coupling is left out, which can move the gradients at and beside In. In our tests it moved some heavy elements' by next to nothing, and Bi's in Bi₂Se₃ by over half."], "caution": "Some of these results are doubtful; see the notes after them.", "structure": {"cell": {"a": 5.609, "c": 27.865}, "sites": [["Ba", "3a", 0, 0, 0], ["Ca", "6c", 0, 0, 0.2495], ["La", "3b", 0, 0, 0.5], ["In", "6c", 0, 0, 0.1262], ["In", "6c", 0, 0, 0.3813]], "relaxed_in": "r²SCAN", "starting_structure": "a calculated one from the Alexandria database"}, "values": {"sites": {"Ba": {"Vzz_1e21_V_per_m2": 0.86, "asymmetry": 0.0, "isotope": "137Ba", "quadrupole_coupling_size_MHz": 4.91, "highest_NQR_line_MHz": 2.45}, "Ca": {"Vzz_1e21_V_per_m2": 0.75, "asymmetry": 0.0, "isotope": "43Ca", "quadrupole_coupling_size_MHz": 0.737, "highest_NQR_line_MHz": 0.158}, "La": {"Vzz_1e21_V_per_m2": -3.08, "asymmetry": 0.0, "isotope": "139La", "quadrupole_coupling_size_MHz": 15.3, "highest_NQR_line_MHz": 3.28}, "In1": {"Vzz_1e21_V_per_m2": 2.87, "asymmetry": 0.0, "Vzz_axis": "along c (along its bonds to Ba and Ca)", "isotope": "115In", "quadrupole_coupling_size_MHz": 53.6, "highest_NQR_line_MHz": 8.94}, "In2": {"Vzz_1e21_V_per_m2": -1.37, "asymmetry": 0.0, "Vzz_axis": "along c (along its bonds to Ca and La)", "isotope": "115In", "quadrupole_coupling_size_MHz": 25.7, "highest_NQR_line_MHz": 4.28}}}, "ground_state": {"method": "r²SCAN", "program": "dft", "energy_above_hull_meV_per_atom": 38, "magnetic_order": "none"}, "notes_on_the_results": {"notes": ["By Löwdin's projections, In1's p orbital along the axis of Vzz holds 0.71 electrons, and the two across it 0.75 each on average; In2's p orbital along the axis of Vzz holds 0.75 electrons, and the two across it 0.73 each on average. These counts move charge from anions to cations, so they compare only between sites with like neighbours, and to about 0.03 electron. In our tests an imbalance of under 0.2 electron followed the gradient poorly.", "At Ba, Ca and La, a coarser mesh of k-points may change the gradient by up to a quarter, or by 0.04 × 10²¹ V/m² where it is small."]}, "run_times": {"this_property": ["r²SCAN single point with electric field gradients, 2 runs (8 atoms): 9 s (864 k-points) and 17 s (1,728 k-points) on 16 vCPUs (AMD EPYC).", "r²SCAN single point (8 atoms, 392 k-points): 19 s on 4 vCPUs (AMD EPYC).", "Together these used 8.2 vCPU-minutes."]}}